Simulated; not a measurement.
{"formula": "CaAu4Zn2Ga", "space_group": "R-3m", "property": "Bader charges", "method": {"name": "r²SCAN, with Bader's analysis of the density", "program": "our DFT code", "known_error": "In our tests on over 100 crystals, our DFT code's and VASP's mean charges of an element differed by 0.01 e in the median, and by about 0.3 e at most, in perchlorates, where our DFT code's match a calculation with all the electrons."}, "notes": ["Sites are numbered by element in the order of the structure's list, and are given only where an element's atoms differ by 0.05 e or more.", "A Bader charge is not an oxidation state: in a salt it's usually smaller, and in an alloy it also counts how the atoms share the space.", "Our own script averages the atoms' charges, and gives any maximum of the density on a bond between two like atoms of a non-metal or metalloid to those atoms.", "Electrons between the atoms, as in an electride, count as an atom's unless the density has a maximum there.", "The values leave out spin–orbit coupling."], "values": {"mean_charges_e": {"Ca": 1.46, "Au": -0.77, "Zn": 0.45, "Ga": 0.71}, "charges_of_unlike_sites_e": {"Au1": -0.56, "Au2": -0.98}, "mean_basin_volumes_Å3": {"Ca": 13.7, "Au": 23.7, "Zn": 14.2, "Ga": 12.3}}, "structure": {"cell": {"a": 4.418, "c": 26.515}, "sites": [["Ca", "3a", 0, 0, 0], ["Au", "6c", 0, 0, 0.1309], ["Au", "6c", 0, 0, 0.4001], ["Zn", "6c", 0, 0, 0.2505], ["Ga", "3b", 0, 0, 0.5]], "relaxed_in": "r²SCAN", "starting_structure": "a calculated one from the Alexandria database"}, "ground_state": {"method": "r²SCAN", "program": "our DFT code", "energy_above_hull_meV_per_atom": 101, "magnetic_order": "none"}, "run_times": {"this_property": ["Our DFT code, r²SCAN single point with Bader charges (8 atoms, 722 k-points): 22 s on 4 vCPUs (AMD EPYC)."]}}